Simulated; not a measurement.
{"formula": "BaV2TeO8", "space_group": "P2_1/c", "property": "point defect", "of": {"defect": "O vacancy", "site": ["O", "4e", 0.3737, 0.543, 0.9543]}, "method": {"name": "DD-RSH-CAM supercell at one k-point, with the atoms held where r²SCAN left them after a search in PBEsol, and corrected for its size", "program": "Our DFT code for the hybrid's energies, with VASP 6.6.1 for the search and the defect's orbitals, our DFT code for the band gap and the permittivities, and pydefect 0.10.1 for the correction", "known_error": "Seven anion vacancies' levels were 0.2 eV from measured ones on average. Those checks against measurement, and any on this hybrid's levels in the notes, took its energies from VASP, and weren't repeated with our DFT code's, which are used here."}, "notes": ["Only the nearest neighbours are listed, so longer bonds may be left out.", "The remaining notes are on the crystal's structure and ground state.", "In our tests on thirteen oxides of pentavalent V, the gap in r²SCAN was from 13% narrower than the measured one to 30% wider, and more often wider."], "caution": "Some of these results are doubtful; see the notes after them.", "structure": {"cell": {"a": 9.675, "b": 5.625, "c": 14.302, "beta": 111.8}, "sites": [["Ba", "4e", 0.2533, 0.1867, 0.161], ["V", "4e", 0.0185, 0.1508, 0.3649], ["V", "4e", 0.494, 0.1595, 0.4124], ["Te", "4e", 0.2161, 0.6666, 0.4079], ["O", "4e", 0.0674, 0.1277, 0.2662], ["O", "4e", 0.0749, 0.6202, 0.937], ["O", "4e", 0.1043, 0.0994, 0.941], ["O", "4e", 0.1638, 0.6712, 0.1733], ["O", "4e", 0.3457, 0.6126, 0.5439], ["O", "4e", 0.3626, 0.1372, 0.8595], ["O", "4e", 0.3737, 0.543, 0.9543], ["O", "4e", 0.487, -0.0103, 0.6807]], "relaxed_in": "r²SCAN", "starting_structure": "a measured one from the Crystallography Open Database"}, "values": {"host_band_gap_eV": 5.25, "stable_charges": null, "transition_levels": [{"charges": "+2/+1", "above_valence_band_eV": 2.87, "below_conduction_band_eV": 2.38}, {"charges": "+1/-1", "above_valence_band_eV": null, "below_conduction_band_eV": null}]}, "ground_state": {"method": "r²SCAN", "program": "our DFT code", "energy_above_hull_meV_per_atom": 3, "magnetic_order": "none"}, "notes_on_the_results": {"notes": ["Charges from +2 to −2 were calculated, in a supercell of 96 atoms whose images lie 11.2 Å apart. There, at one mean-value k-point, away from Γ, VASP relaxed 14 defect structures with PBEsol, and then, with r²SCAN, the best at each charge that the defect held. A relaxation stops, often at its first step in the second functional, once it is predicted to gain under 4 meV more in the first or 8 meV in the second, and that gain is counted. One that runs out of steps may have up to 50 meV left. The size correction (after Kumagai and Oba) uses a static permittivity of 8 to 21 by axis. Of three sites it is on the one that is lowest at a charge of +2, by 0.01 and 1.99 eV in PBEsol. Its other charges were started only there, and on another site its levels may differ. Of the eight sites that O has, only three were calculated.", "VASP then ran DD-RSH-CAM on five of the defect's structures and on the perfect cell, with the atoms held. Those are the states that were stable in r²SCAN or might become so, and the hybrid hasn't tested any other charge. The valence-band top is the perfect cell's highest level, moved by r²SCAN's step from its k-point to the true top, and the gap of 5.2 eV is DD-RSH-CAM's by our DFT code. These values leave out spin–orbit coupling, which hardly changes the ground state's gap. DD-RSH-CAM's share of exact exchange falls from 100% at short range to 25% at long range, which is the inverse of the crystal's electronic permittivity, and is half way between at 0.4 Å. Where a band edge is made of d levels whose shell isn't full, DD-RSH-CAM's gap can be far too wide: by 1 to 3 eV in the monoxides from MnO to NiO (Liu et al., 2020, J. Phys.: Condens. Matter 32, 015502). In our tests it is 0.7 eV too wide in TiO₂, whose shell is empty, and in LiCoO₂, whose cobalt has no moment, it is 6.5 eV where HSE06 gives 4.2. Our DFT code then ran each of VASP's DD-RSH-CAM supercells again, with its own PAW files, starting from VASP's spins, and sought no other spin. The hybrid's energies and forces, the potentials for its size corrections and the perfect cell's levels are all our DFT code's. VASP's runs give only the shapes and heights of the defect's orbitals, which decide whether a state counts, and the atoms' shares of the spin.", "The study in r²SCAN has these doubts. At a charge of −1, but for the move of the conduction-band bottom to HSE06's, electrons are bound hardly more deeply than in the perfect crystal, if at all, and may lie on the host. So that charge isn't counted. Whether a charge more negative than +1 is stable isn't known, since that turns on an energy that this method can't give. The hybrid ran only on its structures, so a level beside a charge of −1 isn't settled here either.", "At a charge of 0 it was run only without spin, between two states that have spin. So a lower state there may have been missed, and the level that skips it isn't settled.", "As the Fermi level rises through the gap, the defect's charge seems to go from +2 to +1, then −1. (+2/+1) lies 2.87 eV above the valence-band top and 2.38 eV below the conduction-band bottom. (+1/−1) isn't settled, and came out 2.90 eV above the valence-band top and 2.35 eV below the conduction-band bottom. It takes more than one electron at once (negative U), and there the charge 0 lies 1.47 eV higher.", "Counting from the valence-band top, the study from r²SCAN's energies, in HSE06's gap of 3.9 eV, has (+2/+1) at 2.38 eV; (+1/−1) at 2.77 eV; (−1/−2) at 3.75 eV. That puts (+2/+1) 1.50 eV, (+1/−1) 1.11 eV and (−1/−2) 0.13 eV below HSE06's conduction-band bottom. Not all of that study's levels are settled.", "At a charge of +2, one O atom nearby moves 1.1 Å, to lie between two empty sites, and then has 2 V at 1.77 Å. At a charge of +1, with one unpaired electron and 61% of the atoms' spin on one V, one O atom nearby moves 1.1 Å, to lie between two empty sites, and then has 2 V at 1.76 Å. At a charge of −1, with one unpaired electron and 85% of the atoms' spin on three V, its 2 nearest V (at first 1.88 to 1.97 Å away) move about 0.05 Å inwards, and its nearest Te (at first 2.16 Å away) moves about 0.05 Å outwards.", "At a charge of +1, DD-RSH-CAM leaves a force of 4.6 eV/Å, net of any in the perfect cell, on an atom, so that state might gain up to some tenths of an eV by relaxing."]}, "run_times": {"this_property": ["Our DFT code, r²SCAN DFPT permittivity and Born charges with their ground state (48 atoms, 24 k-points, further k-points of its own for the field's response): 51 s on 16 vCPUs (AMD EPYC).", "Our DFT code, RPA@r²SCAN dielectric matrix at one q-point with its ground state (48 atoms, 2 k-points, 3,015 empty bands, 100 eV screening cutoff): 6.1 min on 16 vCPUs (AMD EPYC).", "Our DFT code, DD-RSH-CAM single point (48 atoms, 12 k-points): 4.1 min on 32 vCPUs (AMD EPYC).", "Our DFT code, DD-RSH-CAM's screened stand-in single point with band energies (48 atoms, 12 k-points, bands at 1 k-point): 5.5 min on 32 vCPUs (AMD EPYC).", "Our DFT code, r²SCAN single point (48 atoms, 12 k-points): 24 s on 4 vCPUs (AMD EPYC).", "Our DFT code, HSE06 single point with band energies (48 atoms, 12 k-points, bands at 1 k-point): 4.2 min on 32 vCPUs (AMD EPYC).", "Our DFT code, r²SCAN single point with band energies (48 atoms, 30 k-points, bands at 4 k-points): 15 s on 16 vCPUs (AMD EPYC).", "Our DFT code, r²SCAN DFPT Γ-point phonons, permittivity and Born charges with their ground state (48 atoms, 24 k-points, further k-points of its own for the field's response): 4.9 min on 16 vCPUs (AMD EPYC).", "pydefect, finite-size charge corrections, 19 runs: 2 to 3 s each on 4 vCPUs, summing to 52 s.", "pydefect, finite-size charge corrections, 4 runs: 3 s each on 16 vCPUs (AMD EPYC), summing to 12 s.", "Our DFT code, DD-RSH-CAM single point of a supercell, 5 runs (95 atoms, 1 k-point): from 4.7 min to 18 min (spin-polarised) on 16 vCPUs (Intel Xeon), summing to 45 min.", "Our DFT code, DD-RSH-CAM single point of a supercell (96 atoms, 1 k-point): 8.3 min on 4 vCPUs (Intel Xeon).", "Its runs, timed or not, include those on the perfect crystal, and the semilocal search for the defect's structures."]}}